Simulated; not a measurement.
{"formula": "C8H9NOS", "space_group": "P-1", "property": "orbital make-up of the electronic states", "method": {"name": "r²SCAN+rVV10, with Löwdin's projections of the states", "program": "our DFT code", "known_error": "In our tests on 61 crystals, our DFT code and VASP agreed within 0.05 eV on a centre and 1 point on a share nine times in ten, but another choice of orbitals often changes a share by 10 to 60% of itself, and typically moves a centre by 0.1 eV, or by 0.3 for an early metal's d and 0.7 for a metal's p."}, "notes": ["Our DFT code projects the states on free atoms' orbitals, made orthogonal by Löwdin's method, and our own script averages over energy, so counts and shares are approximate.", "A shell's centre is the mean energy of the middle 80% of its filled states, over all its element's atoms, and its marks are the means around their 10% and 90% points. Its count includes its share of the bonds, so a formally empty shell has one too.", "Energies are from the valence-band top, and states are counted down to −12 eV. A shell may have gaps between its marks, so its centre is a mean and needn't be a level. Weight in a distant band can pull a mark far out, and the centre too.", "The shares of the highest filled and the lowest empty state are means over any states that are degenerate with them. Those within 0.3 eV can differ, since a flatter band nearby can outweigh that state.", "The rest of the states lies in shells that aren't named, such as most elements' outer s, or in no orbital, as between the atoms.", "The remaining notes are on the crystal's structure and ground state.", "In a crystal of molecules, the gap in r²SCAN+rVV10 was typically 35 to 45% narrower than by G₀W₀ in our tests."], "caution": "Some of these results are doubtful; see the notes after them.", "values": {"filled_shells": {"C 2p": {"electrons_per_atom": 2.7, "centre_eV": -4.91, "lower_mark_eV": -9.4, "upper_mark_eV": -1.1}, "H 1s": {"electrons_per_atom": 0.7, "centre_eV": -5.82, "lower_mark_eV": -9.8, "upper_mark_eV": -3.1}, "O 2p": {"electrons_per_atom": 4.0, "centre_eV": -5.04, "lower_mark_eV": -8.3, "upper_mark_eV": -1.8}, "N 2p": {"electrons_per_atom": 3.6, "centre_eV": -6.0, "lower_mark_eV": -10.3, "upper_mark_eV": -0.8}, "S 3p": {"electrons_per_atom": 4.4, "centre_eV": -1.22, "lower_mark_eV": -5.2, "upper_mark_eV": -0.2}}, "shares_within_0.3_eV_of_the_valence_band_top_percent": {"S 3p": 56, "C 2p": 28, "N 2p": 13, "O 2p": 1, "the rest": 2}, "shares_within_0.3_eV_of_the_conduction_band_bottom_percent": {"C 2p": 71, "S 3p": 9, "O 2p": 5, "N 2p": 5, "H 1s": 2, "the rest": 7}, "shares_of_the_highest_filled_state_percent": {"S 3p": 49, "C 2p": 35, "N 2p": 13, "O 2p": 2, "the rest": 1}, "shares_of_the_lowest_empty_state_percent": {"C 2p": 70, "S 3p": 10, "O 2p": 5, "N 2p": 3, "H 1s": 3, "the rest": 8}}, "structure": {"cell": {"a": 5.693, "b": 8.12, "c": 9.555, "alpha": 63.28, "beta": 76.71, "gamma": 83.33}, "sites": [["C", "2i", -0.0053, 0.2823, 0.4912], ["C", "2i", 0.0659, 0.2071, 0.228], ["C", "2i", 0.1458, 0.7039, 0.7337], ["C", "2i", 0.1803, 0.6665, 0.6017], ["C", "2i", 0.2047, 0.1923, 0.4524], ["C", "2i", 0.2408, 0.1541, 0.3215], ["C", "2i", 0.2858, 0.207, 0.9742], ["C", "2i", 0.3353, 0.6442, 0.1401], ["H", "2i", 0.0329, 0.9146, 0.903], ["H", "2i", 0.0315, 0.6891, 0.4059], ["H", "2i", 0.2808, 0.664, 0.8074], ["H", "2i", 0.2356, 0.5601, 0.1124], ["H", "2i", 0.2351, 0.77, 0.1321], ["H", "2i", 0.3441, 0.5966, 0.5716], ["H", "2i", 0.341, 0.1509, 0.5252], ["H", "2i", 0.4012, 0.0815, 0.2914], ["H", "2i", 0.3759, 0.5663, 0.2591], ["O", "2i", 0.4453, 0.3104, 0.979], ["N", "2i", 0.0959, 0.1647, 0.0958], ["S", "2i", 0.3116, 0.1423, 0.8275]], "relaxed_in": "r²SCAN+rVV10", "starting_structure": "a measured one from the Crystallography Open Database"}, "ground_state": {"method": "r²SCAN+rVV10", "program": "our DFT code", "energy_above_hull_meV_per_atom": 189, "magnetic_order": "none"}, "notes_on_the_results": {"notes": ["What a shell has below the lowest energy that is counted, as in the 2s bands of N, O and F, is left out, so its count can be short. That limit may run through a band here, so the marks and centres of N 2p may depend on it.", "The remaining notes are on the crystal's structure and ground state.", "Its volume ends 7% smaller than in the measured structure from which it began. The calculation leaves out thermal and zero-point expansion."]}, "run_times": {"this_property": ["Our DFT code, r²SCAN+rVV10 single point with density of states (40 atoms, 60 k-points, 560-point k-mesh for the density of states): 70 s on 16 vCPUs (AMD EPYC)."]}}